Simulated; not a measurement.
{"formula": "C8H12Br2Se", "space_group": "C2/c", "property": "orbital make-up of the electronic states", "method": {"name": "r²SCAN+rVV10, with Löwdin's projections of the states", "program": "our DFT code", "known_error": "In our tests on 61 crystals, our DFT code and VASP agreed within 0.05 eV on a centre and 1 point on a share nine times in ten, but another choice of orbitals often changes a share by 10 to 60% of itself, and typically moves a centre by 0.1 eV, or by 0.3 for an early metal's d and 0.7 for a metal's p."}, "notes": ["Our DFT code projects the states on free atoms' orbitals, made orthogonal by Löwdin's method, and our own script averages over energy, so counts and shares are approximate.", "A shell's centre is the mean energy of the middle 80% of its filled states, over all its element's atoms, and its marks are the means around their 10% and 90% points. Its count includes its share of the bonds, so a formally empty shell has one too.", "Energies are from the valence-band top, and states are counted down to −12 eV, or −17 for C 2p, Se 4p and Br 4p. A shell may have gaps between its marks, so its centre is a mean and needn't be a level. Weight in a distant band can pull a mark far out, and the centre too.", "The shares of the highest filled and the lowest empty state are means over any states that are degenerate with them. Those within 0.3 eV can differ, since a flatter band nearby can outweigh that state.", "The rest of the states lies in shells that aren't named, such as most elements' outer s, or in no orbital, as between the atoms.", "These states are calculated without spin–orbit coupling, which would split Br 4p and Se 4p.", "The remaining notes are on the crystal's structure and ground state.", "In a crystal of molecules, the gap in r²SCAN+rVV10 was typically 35 to 45% narrower than by G₀W₀ in our tests."], "structure": {"cell": {"a": 12.643, "b": 10.085, "c": 7.565, "beta": 96.05}, "sites": [["C", "8f", 0.0218, 0.2236, 0.0132], ["C", "8f", 0.075, 0.1507, 0.4265], ["C", "8f", 0.0887, 0.3043, 0.1532], ["C", "8f", 0.1427, 0.2347, 0.3152], ["H", "8f", 0.0054, 0.2917, 0.5943], ["H", "8f", 0.05, 0.0611, 0.3531], ["H", "8f", 0.0734, 0.1508, 0.9573], ["H", "8f", 0.125, 0.1172, 0.5448], ["H", "8f", 0.1478, 0.3607, 0.0897], ["H", "8f", 0.1897, 0.3068, 0.3969], ["Se", "4e", 0, 0.4425, 0.25], ["Br", "8f", 0.2427, 0.3854, 0.7649]], "relaxed_in": "r²SCAN+rVV10", "starting_structure": "a measured one from the Crystallography Open Database"}, "values": {"filled_shells": {"C 2p": {"electrons_per_atom": 3.2, "centre_eV": null, "lower_mark_eV": null, "upper_mark_eV": -2.9}, "H 1s": {"electrons_per_atom": 0.7, "centre_eV": -5.67, "lower_mark_eV": -9.9, "upper_mark_eV": -2.7}, "Se 4p": {"electrons_per_atom": 4.0, "centre_eV": -2.26, "lower_mark_eV": -6.7, "upper_mark_eV": -0.3}, "Br 4p": {"electrons_per_atom": 5.2, "centre_eV": -2.53, "lower_mark_eV": -5.5, "upper_mark_eV": -1.7}}, "shares_within_0.3_eV_of_the_valence_band_top_percent": {"Se 4p": 85, "C 2p": 7, "Br 4p": 4, "H 1s": 2, "the rest": 3}, "shares_within_0.3_eV_of_the_conduction_band_bottom_percent": {"C 2p": 35, "Se 4p": 22, "Br 4p": 22, "H 1s": 3, "the rest": 19}, "shares_of_the_highest_filled_state_percent": {"Se 4p": 88, "C 2p": 5, "Br 4p": 4, "H 1s": 1, "the rest": 2}, "shares_of_the_lowest_empty_state_percent": {"C 2p": 34, "Se 4p": 26, "Br 4p": 20, "H 1s": 2, "the rest": 17}}, "ground_state": {"method": "r²SCAN+rVV10", "program": "our DFT code", "energy_above_hull_meV_per_atom": 82, "magnetic_order": "none"}, "notes_on_the_results": {"notes": ["Part of C 2p lies far down, among the s bands, which pull its lower mark down to −11.8 eV, and can pull its centre too, which comes out at −6.02 eV, so neither is given as a value."]}, "run_times": {"this_property": ["Our DFT code, r²SCAN+rVV10 single point with density of states (46 atoms, 4×4×4 k-mesh, 392-point k-mesh for the density of states): 1.8 min on 16 vCPUs (Intel Xeon)."]}}